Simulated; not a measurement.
{"material": "amorphous Al₅₂B₄₈ oxynitride with 49% N", "family": "silicate glasses and oxynitrides", "design": {"base": "Al", "second": "B", "second_percent": 48, "third": null, "third_percent": 0, "fourth": null, "fourth_percent": 0, "nitrogen": 49}, "nominal_atomic_percent": {"Al": 23.58, "B": 21.77, "N": 26.78, "O": 27.87}, "method": "One cell of this glass, which learned potentials quenched from the melt and DFT then relaxed. One cell's values scatter about the glass's. Springs kept the hot anions from pairing. So fast a quench leaves more disorder than a real glass has, and the composition may really crystallise or unmix. VASP then calculated the cells in r²SCAN+rVV10 at one k-point, without spin. A cell counts as relaxed if no force is over 0.15 eV/Å. A learned potential proposes how the ions follow a strain or a field, and directions in which it slides are pinned. That can leave one cell's modulus a fifth too high. The moduli are Voigt's averages, an upper bound. Neighbours are counted within 1.32 times the cation's usual distance to its three nearest anions, and their means are over the cations. The mean bond length averages each kind of bond's median. The formation energy is from the elements' crystals and molecules, whose runs had their own cutoff and k-meshes, with no correction. The electrons' responses are plain r²SCAN's. The spectrum is of independent electrons on a finer mesh, with the empty bands raised by HSE06's shift. Tauc's line is fitted where α is 30,000 to 200,000 per cm, and no gap is given where it ends well below the cells' lowest transitions. The index is at 633 nm, from ε∞ in a finite field, with that spectrum's dispersion.", "check_against_measurements": {"summary": "Against measurements on dense films and bulk glasses of oxides and oxynitrides, this method's mean error, and its root-mean-square error in a change, were: density 1% low and 5% (45 cases); Young's modulus 18% low and 21% (29 cases); index 1% high and 3% (34 cases); dielectric constant κ 3% low and 37% (76 cases); Tauc gap 13% low and 23% (31 cases, and 1 with no value). Over amorphous materials of all sorts, they were 1% high and 2% for 50 bond lengths, and 1% high and 13% for 53 coordination numbers. No formation energy or thermal conductivity was compared.", "properties": {"density": {"bar": "met", "least_change_taken_as_resolved": "12%"}, "Young's modulus": {"bar": "missed, with an error in a change of 21% (23% among films), against a bar of 11% and 64% for predicting no change", "least_change_taken_as_resolved": "26%"}, "refractive index": {"bar": "missed, with an error in a change of 4.1% among films, against a bar of 3.5% and 19% for predicting no change", "least_change_taken_as_resolved": "7%"}, "dielectric constant κ": {"bar": "missed, with an error in a change of 37% (45% among films), against a bar of 15% and 90% for predicting no change", "least_change_taken_as_resolved": "45%"}, "Tauc gap": {"bar": "missed, with an error in a change of 23%, against a bar of 9% and 39% for predicting no change", "least_change_taken_as_resolved": "26%"}, "mean bond length": {"bar": "missed, with an error in a change of 2.7% among films, against a bar of 2% and 22% for predicting no change", "least_change_taken_as_resolved": "4%"}, "mean coordination number": {"bar": "missed, with an error in a change of 13% (15% among films), against a bar of 10% and 69% for predicting no change", "least_change_taken_as_resolved": "17%"}}}, "atoms_in_the_cell": {"Al": 23, "B": 21, "N": 26, "O": 27}, "density_g_per_cm3": 2.723, "youngs_modulus_gpa": 120.804, "mean_coordination": 3.659, "mean_bond_length_angstrom": 1.678, "formation_energy_ev_per_atom": -1.962, "static_dielectric_constant": 8.337, "refractive_index": 1.822, "tauc_gap_ev": 4.686, "bulk_modulus_gpa": 97.543, "shear_modulus_gpa": 46.693, "electronic_dielectric_constant": 3.24, "hse06_gap_between_levels_at_gamma_ev": 4.911, "failures": [], "structure_from_the_learned_potential": {"cubic_cell_side_angstrom": 10.03, "positions_angstrom": {"Al": [[1.432, 9.625, 9.475], [2.399, 0.855, 7.105], [4.317, 3.496, 9.635], [3.156, 4.143, 2.558], [3.909, 9.142, 5.228], [8.284, 6.557, 9.145], [6.142, 6.425, 1.341], [6.295, 2.477, 6.346], [2.824, 5.47, 7.492], [0.449, 2.785, 5.434], [1.072, 6.257, 0.041], [4.096, 8.259, 8.169], [5.344, 0.858, 8.687], [0.516, 1.054, 2.127], [5.489, 6.972, 5.508], [9.118, 3.546, 7.629], [3.231, 1.792, 1.198], [0.072, 5.9, 6.861], [3.514, 1.975, 4.606], [8.426, 8.298, 5.024], [5.647, 5.803, 8.471], [8.459, 0.596, 7.287], [8.237, 5.911, 3.807]], "B": [[9.125, 3.165, 0.546], [8.047, 9.519, 1.577], [6.639, 4.18, 0.551], [0.163, 1.56, 8.925], [0.008, 3.687, 3.007], [8.71, 5.363, 1.483], [5.807, 4.473, 3.086], [1.045, 5.299, 2.669], [1.871, 8.5, 6.72], [7.396, 5.093, 6.966], [4.205, 7.852, 2.898], [0.412, 7.413, 5.171], [3.981, 2.831, 7.101], [7.838, 3.012, 4.103], [8.761, 9.156, 9.361], [1.143, 9.632, 4.509], [6.562, 8.136, 3.119], [6.404, 8.466, 9.717], [2.161, 7.497, 1.586], [5.922, 1.128, 4.372], [4.274, 4.531, 5.201]], "N": [[6.245, 5.86, 6.736], [9.458, 2.739, 9.268], [6.931, 1.957, 4.587], [5.952, 4.166, 9.291], [9.619, 5.106, 2.641], [9.65, 0.197, 8.923], [1.297, 7.262, 6.343], [8.551, 5.385, 7.812], [5.444, 7.809, 2.248], [4.141, 1.452, 7.414], [0.179, 8.598, 4.396], [8.06, 4.093, 0.882], [5.731, 4.623, 1.652], [9.296, 6.509, 5.23], [2.415, 9.036, 7.999], [6.896, 7.425, 4.332], [4.56, 3.222, 5.81], [9.246, 2.962, 4.05], [4.747, 0.522, 4.473], [7.603, 9.196, 0.238], [4.592, 4.687, 3.789], [5.312, 9.141, 9.163], [1.903, 6.076, 1.755], [6.54, 6.96, 9.639], [1.479, 4.114, 3.355], [2.142, 9.537, 5.655]], "O": [[3.039, 3.586, 0.817], [1.24, 0.697, 3.686], [1.49, 1.507, 8.52], [1.866, 0.685, 0.939], [6.833, 1.364, 7.698], [3.048, 8.256, 2.245], [7.518, 3.733, 6.591], [8.055, 9.338, 6.297], [3.973, 6.477, 8.449], [4.121, 7.679, 4.261], [9.101, 8.014, 8.714], [7.768, 6.334, 2.069], [9.436, 1.921, 6.68], [9.239, 0.08, 1.709], [4.748, 8.293, 6.509], [2.098, 2.126, 5.714], [7.137, 4.278, 3.762], [7.411, 9.177, 2.775], [1.359, 5.693, 8.467], [3.473, 2.302, 2.878], [1.52, 8.011, 0.425], [3.481, 3.796, 8.002], [9.994, 2.766, 1.674], [4.599, 1.755, 0.062], [0.464, 4.177, 6.542], [9.413, 6.052, 0.384], [3.568, 5.479, 5.873]]}}, "structure_relaxed_by_dft": {"cubic_cell_side_angstrom": 10.008, "positions_angstrom": {"Al": [[1.435, 9.621, 9.465], [2.418, 0.847, 7.1], [4.296, 3.477, 9.607], [3.184, 4.162, 2.544], [3.9, 9.113, 5.224], [8.256, 6.519, 9.13], [6.11, 6.4, 1.328], [6.276, 2.441, 6.312], [2.784, 5.436, 7.481], [0.478, 2.768, 5.422], [1.064, 6.263, 0.053], [4.083, 8.226, 8.164], [5.347, 0.855, 8.683], [0.507, 1.085, 2.137], [5.514, 6.984, 5.498], [9.104, 3.525, 7.596], [3.228, 1.796, 1.209], [0.061, 5.887, 6.855], [3.535, 1.978, 4.591], [8.426, 8.296, 4.966], [5.614, 5.767, 8.44], [8.449, 0.589, 7.266], [8.208, 5.89, 3.796]], "B": [[9.123, 3.167, 0.54], [7.992, 9.559, 1.57], [6.628, 4.149, 0.546], [0.169, 1.552, 8.9], [0.024, 3.687, 3.014], [8.691, 5.35, 1.497], [5.804, 4.463, 3.09], [1.059, 5.289, 2.671], [1.862, 8.471, 6.718], [7.373, 5.058, 6.933], [4.188, 7.838, 2.897], [0.407, 7.387, 5.16], [3.966, 2.826, 7.071], [7.839, 2.989, 4.097], [8.732, 9.127, 9.334], [1.155, 9.61, 4.491], [6.532, 8.13, 3.099], [6.379, 8.438, 9.703], [2.141, 7.504, 1.607], [5.937, 1.068, 4.313], [4.262, 4.536, 5.198]], "N": [[6.211, 5.817, 6.699], [9.44, 2.726, 9.249], [6.919, 1.93, 4.557], [5.942, 4.143, 9.264], [9.604, 5.11, 2.65], [9.636, 0.181, 8.893], [1.284, 7.241, 6.335], [8.516, 5.349, 7.794], [5.416, 7.792, 2.223], [4.155, 1.453, 7.403], [0.2, 8.566, 4.352], [8.05, 4.076, 0.891], [5.711, 4.603, 1.648], [9.258, 6.494, 5.213], [2.408, 9.011, 7.992], [6.887, 7.427, 4.306], [4.567, 3.216, 5.788], [9.246, 2.937, 4.043], [4.736, 0.505, 4.445], [7.581, 9.177, 0.239], [4.598, 4.712, 3.787], [5.289, 9.118, 9.16], [1.921, 6.072, 1.754], [6.509, 6.929, 9.607], [1.508, 4.122, 3.368], [2.132, 9.51, 5.654]], "O": [[3.025, 3.586, 0.811], [1.251, 0.704, 3.677], [1.506, 1.491, 8.51], [1.857, 0.693, 0.954], [6.828, 1.345, 7.677], [3.017, 8.267, 2.279], [7.505, 3.693, 6.559], [8.062, 9.328, 6.245], [3.947, 6.45, 8.427], [4.124, 7.645, 4.263], [9.026, 7.985, 8.667], [7.727, 6.319, 2.072], [9.449, 1.902, 6.674], [9.154, 0.202, 1.709], [4.737, 8.271, 6.51], [2.128, 2.12, 5.712], [7.136, 4.267, 3.766], [7.35, 9.21, 2.771], [1.325, 5.691, 8.456], [3.503, 2.323, 2.871], [1.485, 8.02, 0.446], [3.466, 3.786, 7.987], [0.013, 2.8, 1.669], [4.602, 1.746, 0.083], [0.473, 4.171, 6.52], [9.386, 6.047, 0.393], [3.485, 5.437, 5.856]]}}, "run_times": ["melt and quench on the learned potential PET-MAD-S 1.6 (with VASP's single points, to correct its pressure), 6 runs (97 atoms): 5,882 to 7,537 s each on 4 vCPUs (AMD EPYC).", "r²SCAN+rVV10 relaxation in VASP, 6 runs (97 atoms): 179 to 412 s each on 16 vCPUs (AMD EPYC, Intel Xeon).", "r²SCAN response to a field in VASP, 4 runs (97 atoms): 398 to 866 s each on 16 vCPUs (AMD EPYC, Intel Xeon).", "r²SCAN+rVV10 force constants in VASP, 4 runs (97 atoms): 290 to 599 s each on 16 vCPUs (AMD EPYC, Intel Xeon).", "r²SCAN+rVV10 elastic constants in VASP, 6 runs (97 atoms): 483 to 672 s each on 16 vCPUs (AMD EPYC, Intel Xeon).", "HSE06 levels in VASP, 4 runs (97 atoms): 75 to 105 s each on 16 vCPUs (AMD EPYC, Intel Xeon).", "r²SCAN optical spectrum in VASP, 4 runs (97 atoms): 196 to 360 s each on 16 vCPUs (AMD EPYC, Intel Xeon)."]}